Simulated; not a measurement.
{"step": "cymene* → cyclo[C(CH(CH2)(CH3))CHCHC(CH3)CHCH]* + H*", "abbreviations": {"cymene": "p-cymene, C10H14"}, "face": "Ru(10-15)", "about": "Part of a network of reactions for the thermal atomic layer deposition of Ru on itself. The slab was cut from the crystal at rev-vdW-DF2's lattice (a = 2.711, c = 4.276 Å), and is 7.2 Å thick, with its lowest 50% of atoms held. It has narrow (0001) terraces, between steps of both close-packed sorts. In rev-vdW-DF2's tests of this slab with Cl, CO and an adatom, a finer k-mesh than the energies' moved an energy of adsorption by up to 0.01 eV (0.6%), a wider cell (where the site was the same) by 0.01 eV (0.6%), and more held layers by 0.13 eV (7.0%), where the percentages are of those energies' mean size.", "method": "Plane-wave PAW DFT in our DFT code. rev-vdW-DF2 made the structures and vibrations, from starts that learned potentials proposed, and r²SCAN+rVV10, optB88-vdW and RPBE are single points on those structures. optB88-vdW is close kin to rev-vdW-DF2, so their agreement shows little, and RPBE has no dispersion, so it binds large fragments too weakly. A star marks what is adsorbed. Each fragment is alone in its cell on a clean face, where a film that grows is crowded and rough. Energies are electronic, with no zero-point energy unless they say so. The slab is Ru100, with its lowest 50 atoms held, in a cell of 1.69 nm² by 25 Å, with a dipole correction. Its k-mesh is 2×2 shifted for structures and 2×2 shifted for energies, which are extrapolated from a Gaussian smearing of 0.2 eV. Each energy had a search for lower electronic states. rev-vdW-DF2's also tested for a magnet, and the other methods have spin only where it found one. Wavenumbers are with the slab held still, so by the reduced mass the stretch of a bond to one of its atoms is too low, by up to about half where that atom is much the lighter. Reactants and products are each at their lowest found, and apart, from runs that aren't among those timed here. Free molecules and solids were relaxed in rev-vdW-DF2 too, in cells and meshes of their own, and each method has one cutoff for them and the slab. Atoms count as bonded within 1.22 times the sum of their covalent radii plus 0.1 Å, and hollows of different stacking aren't told apart.", "search": "The learned potential PET-MAD began 18 scans and 40 guesses with the bonds half made, and refined the lowest, which it also tried at 24 other places. Another learned potential climbed from 32 copies of the lowest tops. DFT tried 2 of the lowest paths, and a lower one may exist. Moves between sites and conformers are taken to be faster than the step. One calculator jumped between all these structures, which is the likely cause of any warning on its trajectory's energy.", "known_errors": ["Against 15 barriers of small molecules on Ru, Rh, Ir and NiAl, derived from measurements (three are those of functionals that match molecular beams, one of them RPBE), the mean absolute error was 0.41 eV (46% of the mean size) in rev-vdW-DF2, 0.50 (55%) in r²SCAN+rVV10, 0.35 (39%) in optB88-vdW and 0.16 (18%) in RPBE. On average rev-vdW-DF2 put the 7 from the gas 0.56 eV (77%) too low, the 5 splittings on the surface 0.29 eV (31%) too low and the 3 recombinations 0.28 eV (22%) too high. In rev-vdW-DF2, 29 differences between them of over 0.2 eV (0.87 on average) were 58% off, and 86% had the right sign. So rev-vdW-DF2 missed our pass mark (0.2 eV and 25%, with differences under 50% off and 85% right in sign). RPBE met it. Trends between faces are barely tested. No measured case had a halogen, a precursor or a large ligand, or was on Mo or a silicide.", "A random 162 steps were searched again on PET-MAD alone, about three times as hard and from another seed. In rev-vdW-DF2 its top was over 0.1 eV lower (about 14% of a typical barrier) in 24, and that much higher in 11. Only 10 of the lower ones were converged saddles that lead to the products, and those were at most 0.5 eV lower.", "As a test of the program alone, VASP made r²SCAN+rVV10 single points on the same structures for 1099 steps of smaller fragments without spin. Its barriers differed from our DFT code's by a mean 0.004 eV (0.6% of their mean size), and by at most 0.03."], "outcome": "The top is a saddle that was converged on DFT's forces, with a negative curvature along its mode. DFT relaxations from its two sides gave the structures before and after it. Those could stop at 0.05 eV/Å, so either may be a shelf and no true minimum.", "top_above_the_reactants_eV": {"rev-vdW-DF2": 0.42, "r²SCAN+rVV10": 0.48, "optB88-vdW": 0.47, "RPBE": 0.49, "range": "0.07 eV, 15% of their mean size (0.06 eV without RPBE)"}, "top_above_the_free_molecule_eV": {"rev-vdW-DF2": -2.48, "r²SCAN+rVV10": -2.93, "optB88-vdW": -2.29, "RPBE": -0.15, "range": "2.78 eV, 142% of their mean size (0.64 eV without RPBE)", "signs": "agree"}, "reaction_energy_eV": {"rev-vdW-DF2": -0.39, "r²SCAN+rVV10": -0.42, "optB88-vdW": -0.37, "RPBE": -0.42, "range": "0.05 eV, 12% of their mean size (0.05 eV without RPBE)", "signs": "agree"}, "rates": {"about": "By transition-state theory, at kT/h over the highest in free energy of the top and the two sides, with no tunnelling, diffusion or count of equivalent paths. Where two fragments meet, a constant is per site, and is to be multiplied by both coverages. The adsorbate's atoms vibrate harmonically on a rigid slab, with imaginary modes and those under 50 cm⁻¹ raised to that, which understates the entropy of what is loosely bound.", "°C": [200, 300, 400], "forward": {"rev-vdW-DF2_zero_point_change_to_the_top_eV": -0.16, "rev-vdW-DF2_prefactor_over_the_top_at_300_°C_per_s": "5.4e+12", "log10_rate_constant_per_s": {"rev-vdW-DF2": [9.8, 10.4, 10.8], "r²SCAN+rVV10": [9.2, 9.9, 10.4], "optB88-vdW": [9.3, 10.0, 10.5], "RPBE": [9.1, 9.8, 10.3], "range": [0.7, 0.6, 0.5], "range_without_RPBE": [0.6, 0.5, 0.4]}}, "backward": {"rev-vdW-DF2_zero_point_change_to_the_top_eV": -0.02, "rev-vdW-DF2_prefactor_over_the_top_at_300_°C_per_s": "6.0e+12", "log10_rate_constant_per_s": {"rev-vdW-DF2": [4.3, 5.8, 6.9], "r²SCAN+rVV10": [3.3, 5.0, 6.2], "optB88-vdW": [4.0, 5.6, 6.7], "RPBE": [3.3, 4.9, 6.1], "range": [1.0, 0.9, 0.8], "range_without_RPBE": [1.0, 0.8, 0.7]}}, "from_the_gas": {"about": "Of an ideal gas that is trapped at every collision, and then either leaves or takes this step, on 15 sites a nm².", "collisions_per_site_and_s_at_10_Pa": [7000.0, 6300.0, 5800.0], "log10_chance_per_collision": {"rev-vdW-DF2": [0.0, 0.0, 0.0], "r²SCAN+rVV10": [0.0, 0.0, 0.0], "optB88-vdW": [0.0, 0.0, 0.0], "RPBE": [-3.6, -4.1, -4.4], "range": [3.6, 4.1, 4.4], "range_without_RPBE": [0.0, 0.0, 0.0]}}}, "in_rev-vdW-DF2": {"apart": {"cymene*": "C to 1 Ru (×6); H to 1 Ru", "cyclo[C(CH(CH2)(CH3))CHCHC(CH3)CHCH]*": "C to 1 Ru (×7)", "H*": "H to 2 Ru"}, "along_the_path": {"before": {"eV_against_the_top_on_the_structures_mesh": -0.39, "parting_C13–H16_Å": 1.13, "bonded": "C to 1 Ru (×4); H to 1 Ru"}, "top": {"eV_against_the_top_on_the_structures_mesh": 0.0, "parting_C13–H16_Å": 1.52, "bonded": "C to 1 Ru (×5); H to 2 Ru"}, "after": {"eV_against_the_top_on_the_structures_mesh": -0.44, "parting_C13–H16_Å": 2.57, "bonded": "C to 1 Ru (×7); H to 2 Ru"}}, "at_the_top": {"bonds_to_the_slab_Å": {"C5–Ru(s)": [2.21], "C6–Ru(s)": [2.18], "C10–Ru(s)": [2.17], "C13–Ru(s)": [2.21], "H16–Ru(s)": [1.76, 1.99], "C21–Ru(s)": [2.19]}, "own_bonds_Å": {"C1–C5": 1.5, "C5–C6": 1.44, "C6–C8": 1.43, "C8–C10": 1.43, "C10–C11": 1.52, "C11–C13": 1.53, "C11–C17": 1.54, "C10–C21": 1.44, "C5–C23": 1.44, "C21–C23": 1.43}, "bader_charge_e": -0.32, "bader_charges_e": {"C1": 0.04, "C5": -0.08, "C6": -0.11, "C8": -0.08, "C10": -0.09, "C11": 0.09, "C13": -0.18, "C17": 0.02, "C21": -0.12, "C23": -0.08}, "work_function_eV": {"clean": 4.87, "with_it": 4.16}, "d_band_centre_of_the_bonded_atoms_when_clean_eV": -1.38, "largest_move_of_a_slab_atom_Å": 0.07, "wavenumbers_cm-1": "874i 40 63 74 155 163 187 194 205 237 240 251 282 320 373 389 444 467 506 527 566 584 648 673 754 763 770 786 865 866 891 941 948 960 985 1004 1044 1053 1096 1117 1124 1157 1181 1242 1266 1285 1327 1342 1350 1359 1367 1404 1408 1426 1436 1440 1444 1461 1471 2806 2854 2900 2935 2954 2985 2986 3004 3011 3027 3045 3074 3091", "structure_Å": "C1 0.00 0.00 2.66; H2 0.85 0.57 2.27; H3 0.12 -0.08 3.76; H4 -0.92 0.58 2.47; C5 -0.08 -1.37 2.04; C6 -1.32 -2.08 1.90; H7 -2.27 -1.62 2.15; C8 -1.27 -3.50 1.67; H9 -2.22 -4.02 1.50; C10 -0.10 -4.30 1.90; C11 -0.27 -5.77 2.24; H12 -1.17 -6.12 1.69; C13 0.90 -6.65 1.79; H14 1.87 -6.31 2.22; H15 0.75 -7.69 2.12; H16 0.47 -7.02 0.38; C17 -0.53 -5.94 3.75; H18 -0.72 -6.99 3.99; H19 -1.41 -5.35 4.06; H20 0.33 -5.60 4.34; C21 1.14 -3.58 2.02; H22 2.06 -4.07 2.32; C23 1.12 -2.15 1.90; H24 2.08 -1.63 1.94; Ru(s) -0.65 -1.48 -0.09; Ru(s) 0.66 -3.86 -0.09; Ru(s) 1.98 -6.24 -0.09; Ru(s) -0.07 -7.34 -1.51"}}, "notes": ["Whatever has over nine atoms other than H is in a wider cell than the rest. Each energy is taken against its own cell's clean slab.", "No barrier was sought between the gas and its adsorbed state."], "run_times": ["a search for a fragment's poses with the learned potential PET-MAD (124 atoms): 1,236 s on 16 vCPUs (AMD EPYC).", "a search for a step's saddles with the learned potential PET-MAD (124 atoms): 2,006 s on 16 vCPUs (Intel Xeon).", "rev-vdW-DF2 search for a saddle and its ends in our DFT code, with the learned potential PET-MAD choosing the steps (124 atoms): 4,541 s on 16 vCPUs (Intel Xeon).", "rev-vdW-DF2 relaxation of a slab in our DFT code (100 atoms): 60 s on 16 vCPUs (AMD EPYC).", "rev-vdW-DF2 single point on a slab in our DFT code, with a search for lower electronic states, 3 runs (100 to 124 atoms): 44 to 731 s each on 16 vCPUs (AMD EPYC).", "r²SCAN+rVV10 single point on a slab in our DFT code, with a search for lower electronic states, 2 runs (100 to 124 atoms): 226 to 367 s each on 16 vCPUs (AMD EPYC).", "optB88-vdW single point on a slab in our DFT code, with a search for lower electronic states, 2 runs (100 to 124 atoms): 54 to 257 s each on 16 vCPUs (AMD EPYC, Intel Xeon).", "RPBE single point on a slab in our DFT code, with a search for lower electronic states, 2 runs (100 to 124 atoms): 59 to 68 s each on 16 vCPUs (AMD EPYC, Intel Xeon).", "searches for saddles and their ends with a learned potential, and not DFT (124 atoms): 10 s on one shared H100.", "rev-vdW-DF2 force constants of an adsorbate by finite differences in our DFT code, 4 runs (124 atoms): 1,231 to 4,974 s each on 16 vCPUs (AMD EPYC, Intel Xeon)."]}